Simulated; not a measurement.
{"formula": "Be4B", "space_group": "P4/nmm", "property": "relaxed structure and ground state", "method": {"name": "vdW-DF-cx", "program": "VASP 6.6.1", "in_general": "The crystal is relaxed with density functional theory in VASP, a plane-wave PAW code, using vdW-DF-cx, a nonlocal van der Waals functional, with spin. DFT starts from a learned potential's guess (PET-MAD or PET-OMat) where that lies near the starting structure, and from the starting structure too where the guess goes far. A few collinear magnetic orders are tried wherever a moment survives, and the relaxation keeps the starting symmetry unless such an order lowers it. All this is at 0 K, for perfectly ordered crystals, without zero-point energy, spin–orbit coupling or a Hubbard U. VASP gives the energies, forces and stresses, and our own optimiser moves the atoms and the cell, with the stress corrected for the finite cutoff."}, "values": {"volume_Å3_per_atom": 7.93, "density_g_per_cm3": 1.96, "formation_energy_eV_per_atom": -0.021, "band_gap_eV": 0.0, "magnetic_order": "none"}, "structure": {"origin_choice": 2, "cell": {"a": 3.358, "c": 7.035}, "sites": [["Be", "2a", 0.75, 0.25, 0], ["Be", "2c", 0.25, 0.25, 0.4817], ["Be", "4f", 0.75, 0.25, 0.3046], ["B", "2c", 0.25, 0.25, 0.1688]], "relaxed_in": "vdW-DF-cx", "starting_structure": "a measured one from the Crystallography Open Database", "before_relaxation": {"space_group": "P4/nmm", "origin_choice": 2, "cell": {"a": 3.369, "c": 7.05}, "sites": [["Be", "2a", 0.75, 0.25, 0], ["Be", "2c", 0.25, 0.25, 0.481], ["Be", "4f", 0.75, 0.25, 0.304], ["B", "2c", 0.25, 0.25, 0.169]]}}, "measured": ["Measured at an unlisted temperature: a = 3.369 Å and c = 7.050 Å (Becher and Schäfer, Zeitschrift für anorganische und allgemeine Chemie, 1962; COD 1511458). The relaxed volume is 0.9% smaller. In the measured cell, the relaxed fractional coordinates put every atom within 0.01 Å of its measured place."], "notes_on_the_results": {"notes": ["Relaxed Be₄B: space group P4/nmm, 10 atoms in the primitive cell, 7.93 Å³ per atom, 1.96 g/cm³", "Neighbours: Be1 has 4 B at 2.06 Å and 6 Be (2 at 2.14 and 4 at 2.37 Å) [BeB₄ tetrahedron]. Be2 has 12 Be (4 at 2.09, 4 at 2.25 and 4 at 2.39 Å) and 1 B at 2.20 Å. Be3 has 2 B at 1.93 Å and 9 Be at 2.09 to 2.37 Å. B has 9 Be (4 at 1.93, 4 at 2.06 and 1 at 2.20 Å).", "Formation energy: −0.021 eV per atom, from hcp Be (space group P6_3/mmc) and α-rhombohedral B (space group R-3m).", "Magnetism: no moments survive from a start with parallel spins.", "Band gap (vdW-DF-cx): none, so it is a metal. The density of states at the Fermi level, averaged over about 0.1 eV, is 0.09 per eV per atom."]}, "run_times": {"this_calculation": ["VASP, vdW-DF-cx single point, 2 runs (10 atoms): 19 s (64 k-points, spin-polarised, light settings) and 96 s (576 k-points) on 16 vCPUs (AMD EPYC).", "The learned potential PET-OMat, finite-difference Hessian to precondition DFT's relaxation, 2 runs (10 atoms): 10 to 12 s each on 4 vCPUs (AMD EPYC).", "VASP, vdW-DF-cx relaxation, 2 runs (10 atoms): 45 s (294 k-points, 3 steps) and 81 s (576 k-points, 4 steps) on 16 vCPUs.", "VASP, vdW-DF-cx single point with band energies (10 atoms, 576 k-points, bands at 148 k-points): 39 s on 16 vCPUs (AMD EPYC).", "Together these used 76 vCPU-minutes."]}}